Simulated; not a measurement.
{"series": "Guests making the same hops into vacancies of amorphous Ta₅₀Si₂₀N₃₀, in which only the guest changes", "guest": "Mg", "host": "amorphous Ta₅₀Si₂₀N₃₀", "what": "One Mg atom on a site of Ta, hopping into a vacancy of that site's element beside it. A real glass needn't diffuse by vacancies, which can close up, above all when it's warm.", "method": "Plane-wave PAW DFT in our DFT code, in neutral cells at the host's own lattice, with a Gaussian smearing of 0.1 eV and no vibrational terms. r²SCAN relaxed the atoms to about 0.025 eV/Å, and ran climbing-image elastic bands to 0.06, at the one k-point (¼, ¼, ¼) and without the program's default test that a top has only one unstable direction. Its energies are single points with a search for lower electronic states, on a shifted 2×2×2 mesh, with a smooth cutoff centred on 510 eV, and are extrapolated to no smearing. PBEsol and RPBE have the same structures, scaled to the host's volume in that functional, with no relaxation or search of their own, so a very low barrier can come out negative. They start from r²SCAN's state, or for a foreign guest from V to Ni afresh, with a moment on it.", "search": "The learned potential PET-MAD-S 1.6 tried 24 random vacancies, each with up to three of its nearest like atoms. 23 stayed open at both ends of a hop with a barrier, and each took its easiest such hop. r²SCAN ran 12 of them for the host's own atom, and these are among those that it confirmed. So they aren't a fair sample of all its sites, and probably favour that atom over a guest. A guest starts from that atom's band. The potential also relaxed three bowed paths for it, and r²SCAN ran the lowest that went another way, if that was about as low. Other neighbours' hops, and the vacancy's way back round the guest, weren't tried.", "definitions": "The substitution energy is that of exchanging a host atom for the guest, with both elements as reservoirs. It and the binding count from any lower state to which the host relaxed once its atom was put back (host_settled_by_eV). A vacancy's formation energy is against its own element too. The binding is positive where the guest makes the vacancy cheaper to form. The barrier is the path's top over its start. The activation over the host's own atom is the guest's barrier, less that atom's on the same hop and less the binding. An element's reference is its crystal, relaxed in each functional: hexagonal close-packed Mg; body-centred cubic Ta. A rate is (kT/h) exp(−barrier/kT), with that prefactor assumed, for a guest that is already at the start. It ignores the hop back, and so is no rate of diffusion. Neighbours lie within 0.45 Å of the sum of the two covalent radii. Charges and volumes are Bader's, and are null where the program warned of unstable basins at or beside the guest, and for Be, whose charges proved erratic. Moments are Hirshfeld's, and in a host that is otherwise no magnet a small one on the cell alone may be an artefact. atoms_near lists those within 3.6 Å of the guest, by their x, y and z from it in Å. band is at the one k-point, and gives each image's distance of the guest from its start in Å, and its energy in eV. Of the other bands, an unfinished one was usually stopped as too high, so its top is no saddle, and one to no well ends under 0.05 eV below its top. band's_warnings are the program's own codes. estimated_change_at_a_relaxed_volume_eV comes from the pressures and the bulk modulus, and isn't included in any value.", "lab_check": "This sort of host hasn't been checked. In metallic glasses, changes between guests in the main method's mean activation over the host's own atom missed those in measured activation energies of diffusion by 105% of their size.", "known_errors": "Sites differ, and one guest's barriers in one host scatter by a median 60% of their mean. A missed path leaves a barrier too high. Twice as many bowed paths from another seed moved 48 barriers by a mean of 0.000 eV (0.0% of their mean size). Going from the one k-point to the mesh moved 1309 barriers of voids and vacancies by a mean of 0.05 eV (5% of their mean size), and a 3×3×3 mesh then moved 16 voids' barriers by a mean of 0.02 eV (1% of their mean size). VASP's r²SCAN, on the same structures, differed from 23 barriers by a mean of 0.005 eV (0.5% of their mean size). The test of a top's order left 13 voids' barriers unchanged, 12 of them in metallic glasses. Three more, in trial cells of nitrides, gave no comparison, as the repeat found a lower start. No larger cell was tried.", "the_host": {"cells": "3 periodic cells with no surface, chosen from four or five for a low energy and no strong Bragg peak, though so small a cell can be partly ordered or demixed. Learned potentials quenched them from the melt (NEP89, under 1 GPa, at about 9, 30 and 100 K/ps), with springs to keep hot anions from pairing. The learned PET-MAD-S 1.6 annealed each briefly and kept whichever of 750 or more local disturbances, swaps of unlike atoms among them, lowered it, and r²SCAN relaxed it to about zero stress. Such a glass can still settle further, and a deposited film can be more porous, less pure or crystalline.", "atoms_in_a_cell": {"N": 33, "Si": 22, "Ta": 55}, "in_r²SCAN_without_spin": {"density_g_cm3": 12.28, "one_cell's_rough_bulk_modulus_GPa": 220, "states_at_the_Fermi_level_per_eV_and_atom": 0.37, "mean_Bader_charges_e": {"N": -1.72, "Si": -0.85, "Ta": 1.37}}}, "over_the_hops": {"on_Ta_sites": {"substitution_energy_eV": {"count": 4, "mean": {"r²SCAN": 0.79, "PBEsol": 0.9, "RPBE": 0.72}, "r²SCAN's_range": [0.7, 0.94], "r²SCAN's_standard_error": 0.05, "methods'_agreement_beyond_0.05_eV": {"on_each_member's_sign": {"agree": 4, "disagree": 0}, "on_each_pair's_order": {"agree": 3, "disagree": 0, "too_close_to_tell": 3}}}, "binding_to_the_vacancy_eV": {"count": 4, "mean": {"r²SCAN": 0.41, "PBEsol": 0.39, "RPBE": 0.4}, "r²SCAN's_range": [0.23, 0.66], "r²SCAN's_standard_error": 0.09, "methods'_agreement_beyond_0.05_eV": {"on_each_member's_sign": {"agree": 4, "disagree": 0}, "on_each_pair's_order": {"agree": 5, "disagree": 0, "too_close_to_tell": 1}}}, "barrier_eV": {"count": 3, "mean": {"r²SCAN": 0.41, "PBEsol": 0.41, "RPBE": 0.36}, "r²SCAN's_range": [0.1, 0.67], "r²SCAN's_standard_error": 0.17, "methods'_agreement_beyond_0.05_eV": {"on_each_member's_sign": {"agree": 2, "disagree": 0, "too_close_to_tell": 1}, "on_each_pair's_order": {"agree": 3, "disagree": 0}}}, "activation_over_the_host's_own_atom_eV": {"count": 3, "mean": {"r²SCAN": -1.71, "PBEsol": -1.66, "RPBE": -1.59}, "r²SCAN's_range": [-1.97, -1.24], "r²SCAN's_standard_error": 0.24, "methods'_agreement_beyond_0.05_eV": {"on_each_member's_sign": {"agree": 3, "disagree": 0}, "on_each_pair's_order": {"agree": 2, "disagree": 0, "too_close_to_tell": 1}}}}}, "hops": [{"hop": 1, "cell": 1, "between_sites_of": "Ta", "barrier_eV": {"r²SCAN": 0.1, "PBEsol": 0.04, "RPBE": 0.05}, "end_over_start_eV": {"r²SCAN": -0.14, "PBEsol": -0.17, "RPBE": -0.12}, "substitution_energy_eV": {"r²SCAN": 0.94, "PBEsol": 1.01, "RPBE": 0.9}, "binding_to_the_vacancy_eV": {"r²SCAN": 0.23, "PBEsol": 0.28, "RPBE": 0.28}, "activation_over_the_host's_own_atom_eV": {"r²SCAN": -1.97, "PBEsol": -1.89, "RPBE": -1.84}, "barrier_of_the_host's_own_atom_eV": {"r²SCAN": 1.83, "PBEsol": 1.65, "RPBE": 1.61}, "vacancy's_formation_energy_with_no_guest_eV": {"r²SCAN": 1.97, "PBEsol": 2.22, "RPBE": 1.62}, "log10_of_the_hop's_rate_per_s": {"100 °C": {"r²SCAN": 11.6, "PBEsol": 12.4, "RPBE": 12.2, "spread": 0.8}, "400 °C": {"r²SCAN": 12.4, "PBEsol": 12.9, "RPBE": 12.8, "spread": 0.5}}, "in_r²SCAN": {"with_no_vacancy": {"distance_from_the_site_Å": 0.1, "neighbours": {"N": {"count": 2, "shortest_Å": 2.11, "mean_Å": 2.12}, "Si": {"count": 3, "shortest_Å": 2.61, "mean_Å": 2.76}, "Ta": {"count": 8, "shortest_Å": 2.86, "mean_Å": 3.16}}, "charge_e": 1.64, "volume_Å³": 5.1, "moment_μB": 0.0}, "at_the_start": {"neighbours": {"N": {"count": 2, "shortest_Å": 2.07, "mean_Å": 2.18}, "Si": {"count": 3, "shortest_Å": 2.78, "mean_Å": 2.81}, "Ta": {"count": 6, "shortest_Å": 2.96, "mean_Å": 3.19}}, "charge_e": 1.64, "volume_Å³": 5.8, "moment_μB": 0.0, "atoms_near": "N -1.66 0.94 -0.81; N 1.26 1.65 0.97; Si -1.97 -1.83 0.73; Si -0.62 -0.85 2.61; Si 2.54 -1.20 0.37; Ta 2.62 1.26 -0.58; Ta 0.59 -3.04 -0.11; Ta -2.30 1.94 0.92; Ta -0.85 2.50 -1.86; Ta -0.06 1.77 2.72; Ta 2.17 -1.26 -2.36; Ta -3.51 -0.05 -0.81"}, "at_the_top": {"neighbours": {"N": {"count": 1, "shortest_Å": 2.02, "mean_Å": 2.02}, "Si": {"count": 2, "shortest_Å": 2.76, "mean_Å": 2.85}, "Ta": {"count": 6, "shortest_Å": 2.93, "mean_Å": 3.19}}, "charge_e": 1.61, "volume_Å³": 6.3, "moment_μB": 0.0, "atoms_near": "N -1.58 1.24 -0.24; Si -1.86 -1.53 1.34; N 1.40 1.98 1.63; Ta 0.73 -2.80 0.51; Si 2.64 -0.91 0.97; Ta 2.31 -0.98 -1.78; Ta 2.70 1.55 0.07; Ta -0.71 2.80 -1.25; Si -0.48 -0.52 3.15; N -2.75 -1.21 -1.52; Ta -2.14 2.19 1.52; Ta -3.42 0.24 -0.20; Si 0.22 -0.57 -3.40"}, "moving_most_across_the_top": "the guest", "at_the_end": {"neighbours": {"N": {"count": 2, "shortest_Å": 2.05, "mean_Å": 2.21}, "Si": {"count": 2, "shortest_Å": 2.75, "mean_Å": 2.83}, "Ta": {"count": 8, "shortest_Å": 2.99, "mean_Å": 3.17}}, "charge_e": 1.64, "volume_Å³": 5.8, "moment_μB": 0.0}, "jump_Å": 1.89, "neighbours_left_behind": 6, "other_atoms_that_moved_over_1_Å": [], "band": [[0.0, 0.0], [0.3, 0.05], [0.7, 0.09], [1.0, 0.06], [1.3, -0.02], [-0.12], [1.9, -0.18]], "moved_with_spin": false, "rise_in_the_cell's_pressure_from_start_to_top_GPa": -0.01, "estimated_change_at_a_relaxed_volume_eV": {"barrier": 0.0}}}, {"hop": 2, "cell": 1, "between_sites_of": "Ta", "barrier_eV": {"r²SCAN": 0.67, "PBEsol": 0.74, "RPBE": 0.64}, "end_over_start_eV": {"r²SCAN": 0.38, "PBEsol": 0.4, "RPBE": 0.33}, "substitution_energy_eV": {"r²SCAN": 0.73, "PBEsol": 0.81, "RPBE": 0.65}, "binding_to_the_vacancy_eV": {"r²SCAN": 0.43, "PBEsol": 0.42, "RPBE": 0.41}, "activation_over_the_host's_own_atom_eV": {"r²SCAN": -1.93, "PBEsol": -1.85, "RPBE": -1.72}, "barrier_of_the_host's_own_atom_eV": {"r²SCAN": 2.17, "PBEsol": 2.18, "RPBE": 1.96}, "vacancy's_formation_energy_with_no_guest_eV": {"r²SCAN": 1.05, "PBEsol": 1.35, "RPBE": 0.87}, "log10_of_the_hop's_rate_per_s": {"100 °C": {"r²SCAN": 3.8, "PBEsol": 2.8, "RPBE": 4.2, "spread": 1.4}, "400 °C": {"r²SCAN": 8.1, "PBEsol": 7.6, "RPBE": 8.3, "spread": 0.7}}, "in_r²SCAN": {"with_no_vacancy": {"distance_from_the_site_Å": 0.3, "neighbours": {"N": {"count": 2, "shortest_Å": 2.15, "mean_Å": 2.32}, "Si": {"count": 3, "shortest_Å": 2.77, "mean_Å": 2.81}, "Ta": {"count": 9, "shortest_Å": 3.02, "mean_Å": 3.23}}, "charge_e": 1.64, "volume_Å³": 5.5, "moment_μB": 0.0}, "at_the_start": {"neighbours": {"N": {"count": 2, "shortest_Å": 2.26, "mean_Å": 2.28}, "Si": {"count": 3, "shortest_Å": 2.78, "mean_Å": 2.81}, "Ta": {"count": 8, "shortest_Å": 3.14, "mean_Å": 3.34}}, "charge_e": 1.65, "volume_Å³": 5.9, "moment_μB": 0.0, "atoms_near": "N -0.67 1.79 -1.22; N 0.90 -1.28 1.68; Si -0.94 1.45 2.18; Si -1.43 -2.32 -0.72; Si -2.44 -0.83 1.15; N 1.78 -2.19 -1.09; Ta -0.17 0.81 -3.03; Si 3.01 1.01 0.31; Ta 1.75 0.53 2.62; Ta 2.83 -1.49 0.81; Ta 0.36 -2.08 -2.58; Ta 1.16 2.88 -1.29; N 1.92 1.33 -2.52; Ta 2.69 -0.56 -2.07; Ta -0.62 -1.10 3.21; Ta -1.52 3.09 0.25"}, "at_the_top": {"neighbours": {"N": {"count": 1, "shortest_Å": 2.01, "mean_Å": 2.01}, "Si": {"count": 3, "shortest_Å": 2.56, "mean_Å": 2.67}, "Ta": {"count": 4, "shortest_Å": 3.0, "mean_Å": 3.27}}, "charge_e": 1.63, "volume_Å³": 6.5, "moment_μB": 0.0, "atoms_near": "N 0.61 1.72 -0.85; Si -1.35 -0.88 1.99; Si -0.05 -2.58 -0.32; Si 0.33 1.22 2.55; N 0.01 -1.02 -2.81; Ta 1.19 0.70 -2.67; Ta -0.25 2.98 0.70; Si -2.57 1.77 0.16; Ta -2.56 -2.33 0.19; N 2.26 -1.47 2.23; Ta 1.68 -2.22 -2.16"}, "moving_most_across_the_top": "the guest", "at_the_end": {"neighbours": {"N": {"count": 2, "shortest_Å": 2.13, "mean_Å": 2.3}, "Si": {"count": 4, "shortest_Å": 2.69, "mean_Å": 2.74}, "Ta": {"count": 6, "shortest_Å": 2.93, "mean_Å": 3.24}}, "charge_e": 1.66, "volume_Å³": 5.6, "moment_μB": 0.0}, "jump_Å": 2.44, "neighbours_left_behind": 8, "other_atoms_that_moved_over_1_Å": [], "band": [[0.0, 0.0], [0.2, 0.07], [0.6, 0.34], [1.0, 0.55], [1.4, 0.65], [1.8, 0.57], [2.0, 0.5], [2.4, 0.35]], "moved_with_spin": false, "rise_in_the_cell's_pressure_from_start_to_top_GPa": 0.54, "estimated_change_at_a_relaxed_volume_eV": {"barrier": -0.01}}}, {"hop": 3, "cell": 2, "between_sites_of": "Ta", "barrier_eV": {"r²SCAN": 0.47, "PBEsol": 0.44, "RPBE": 0.39}, "end_over_start_eV": {"r²SCAN": 0.37, "PBEsol": 0.3, "RPBE": 0.29}, "substitution_energy_eV": {"r²SCAN": 0.7, "PBEsol": 0.85, "RPBE": 0.65}, "binding_to_the_vacancy_eV": {"r²SCAN": 0.32, "PBEsol": 0.23, "RPBE": 0.29}, "activation_over_the_host's_own_atom_eV": {"r²SCAN": -1.24, "PBEsol": -1.26, "RPBE": -1.2}, "barrier_of_the_host's_own_atom_eV": {"r²SCAN": 1.39, "PBEsol": 1.46, "RPBE": 1.3}, "vacancy's_formation_energy_with_no_guest_eV": {"r²SCAN": 1.2, "PBEsol": 1.54, "RPBE": 0.99}, "log10_of_the_hop's_rate_per_s": {"100 °C": {"r²SCAN": 6.6, "PBEsol": 7.0, "RPBE": 7.6, "spread": 1.0}, "400 °C": {"r²SCAN": 9.7, "PBEsol": 9.9, "RPBE": 10.2, "spread": 0.5}}, "in_r²SCAN": {"with_no_vacancy": {"distance_from_the_site_Å": 0.1, "neighbours": {"N": {"count": 3, "shortest_Å": 2.2, "mean_Å": 2.24}, "Si": {"count": 3, "shortest_Å": 2.51, "mean_Å": 2.66}, "Ta": {"count": 7, "shortest_Å": 2.77, "mean_Å": 3.11}}, "charge_e": 1.66, "volume_Å³": 4.9, "moment_μB": 0.0}, "at_the_start": {"neighbours": {"N": {"count": 3, "shortest_Å": 2.06, "mean_Å": 2.28}, "Si": {"count": 3, "shortest_Å": 2.57, "mean_Å": 2.66}, "Ta": {"count": 5, "shortest_Å": 3.06, "mean_Å": 3.28}}, "charge_e": 1.67, "volume_Å³": 5.6, "moment_μB": 0.0}, "at_the_top": {"neighbours": {"N": {"count": 1, "shortest_Å": 2.02, "mean_Å": 2.02}, "Si": {"count": 2, "shortest_Å": 2.54, "mean_Å": 2.62}, "Ta": {"count": 4, "shortest_Å": 2.93, "mean_Å": 3.23}}, "charge_e": 1.64, "volume_Å³": 6.3, "moment_μB": 0.0}, "moving_most_across_the_top": "the guest", "at_the_end": {"neighbours": {"N": {"count": 2, "shortest_Å": 2.11, "mean_Å": 2.21}, "Si": {"count": 3, "shortest_Å": 2.75, "mean_Å": 2.81}, "Ta": {"count": 5, "shortest_Å": 3.0, "mean_Å": 3.17}}, "charge_e": 1.65, "volume_Å³": 5.9, "moment_μB": 0.0}, "jump_Å": 2.0, "neighbours_left_behind": 6, "other_atoms_that_moved_over_1_Å": [], "band": [[0.0, 0.0], [0.3, 0.06], [0.6, 0.24], [1.1, 0.44], [1.3, 0.48], [1.7, 0.42], [2.0, 0.36]], "moved_with_spin": false, "rise_in_the_cell's_pressure_from_start_to_top_GPa": 0.13, "estimated_change_at_a_relaxed_volume_eV": {"barrier": 0.0}}}, {"hop": 4, "cell": 3, "between_sites_of": "Ta", "no_barrier": "From both sites the guest relaxed to within 1 Å of one place, so it makes no hop between them.", "substitution_energy_eV": {"r²SCAN": 0.78, "PBEsol": 0.94, "RPBE": 0.7}, "binding_to_the_vacancy_eV": {"r²SCAN": 0.66, "PBEsol": 0.61, "RPBE": 0.61}, "barrier_of_the_host's_own_atom_eV": {"r²SCAN": 1.68, "PBEsol": 1.61, "RPBE": 1.57}, "in_r²SCAN": {"with_no_vacancy": {"distance_from_the_site_Å": 0.1, "neighbours": {"N": {"count": 2, "shortest_Å": 2.08, "mean_Å": 2.25}, "Si": {"count": 2, "shortest_Å": 2.64, "mean_Å": 2.79}, "Ta": {"count": 6, "shortest_Å": 2.81, "mean_Å": 3.06}}, "charge_e": 1.61, "volume_Å³": 5.4, "moment_μB": 0.0}, "at_the_start": {"neighbours": {"N": {"count": 2, "shortest_Å": 2.07, "mean_Å": 2.23}, "Si": {"count": 2, "shortest_Å": 2.66, "mean_Å": 2.75}, "Ta": {"count": 5, "shortest_Å": 3.06, "mean_Å": 3.15}}, "charge_e": 1.64, "volume_Å³": 6.0, "moment_μB": 0.0, "atoms_near": "N 0.64 0.25 -1.95; N 1.40 1.91 0.29; Si 1.32 -0.40 2.27; Si -2.50 -1.35 -0.12; Si -0.83 -2.81 0.66; Ta -0.49 1.81 -2.41; Si -1.88 -0.63 -2.34; Ta 2.55 -0.29 -1.69; Ta 1.71 -2.54 0.60; Ta 0.57 2.13 2.29; N -0.99 2.94 -0.73; N -1.71 1.91 2.02; Ta -1.73 0.09 2.83"}}}], "run_times": ["r²SCAN relaxations and elastic bands in our DFT code, for a hop into a vacancy, 4 runs (109 atoms): 32 to 40 s each on one H200.", "searches for lower electronic states, and single points in r²SCAN, PBEsol and RPBE, in our DFT code, 7 runs (109 to 110 atoms): 40 to 133 s each on one H200.", "a search for paths on the learned potential PET-MAD-S 1.6, 4 runs (109 atoms): 325 to 372 s each on 4 vCPUs (Intel Xeon).", "r²SCAN relaxations and elastic bands in our DFT code, for a hop into a vacancy, 4 runs (109 atoms): 19 to 45 s each on one H100.", "searches for lower electronic states, and single points in r²SCAN, PBEsol and RPBE, in our DFT code, 8 runs (109 to 110 atoms): 38 to 130 s each on one H100.", "r²SCAN relaxations in our DFT code, of a guest on the host's site, 4 runs (110 atoms): 159 to 1,060 s each on 8 vCPUs (AMD EPYC, Intel Xeon).", "r²SCAN relaxation of an element's crystal in our DFT code, 2 runs (1 to 2 atoms): 7 to 11 s each on 8 vCPUs (AMD EPYC).", "PBEsol relaxation of an element's crystal in our DFT code, 2 runs (1 to 2 atoms): 6 to 8 s each on 8 vCPUs (AMD EPYC).", "RPBE relaxation of an element's crystal in our DFT code, 2 runs (1 to 2 atoms): 7 to 9 s each on 8 vCPUs (AMD EPYC)."]}